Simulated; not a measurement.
{"formula": "Na4Bi3MnSe8", "space_group": "R-3m", "property": "Bader charges", "method": {"name": "r²SCAN+rVV10, with Bader's analysis of the density", "program": "our DFT code", "known_error": "In our tests on over 100 crystals, our DFT code's and VASP's mean charges of an element differed by 0.01 e in the median, and by about 0.3 e at most, in perchlorates, where our DFT code's match a calculation with all the electrons."}, "notes": ["A Bader charge is not an oxidation state: in a salt it's usually smaller, and in an alloy it also counts how the atoms share the space.", "Our own script averages the atoms' charges, and gives any maximum of the density on a bond between two like atoms of a non-metal or metalloid to those atoms.", "Electrons between the atoms, as in an electride, count as an atom's unless the density has a maximum there.", "The values leave out spin–orbit coupling.", "The remaining notes are on the crystal's structure and ground state.", "Without a U, r²SCAN+rVV10 can turn an insulating sulfide or selenide with moments into a metal, as r²SCAN did GaV₄S₈ in our tests, though most such metals had no gap in HSE06 either.", "r²SCAN+rVV10 can give a metal moments that are too large, or that the real one lacks, and can choose the wrong order."], "caution": "The crystal's structure or ground state is in some doubt; see the notes after the results.", "structure": {"cell": {"a": 8.191, "c": 20.843}, "sites": [["Na", "3a", 0, 0, 0], ["Na", "9e", 0.5, 0, 0], ["Bi", "9d", 0.5, 0, 0.5], ["Mn", "3b", 0, 0, 0.5], ["Se", "6c", 0, 0, 0.249], ["Se", "18h", 0.1542, 0.8458, 0.5759]], "relaxed_in": "r²SCAN+rVV10", "starting_structure": "a calculated one from the Alexandria database"}, "values": {"mean_charges_e": {"Na": 0.85, "Bi": 1.18, "Mn": 1.23, "Se": -1.02}, "mean_basin_volumes_Å3": {"Na": 9.7, "Bi": 23.0, "Mn": 12.4, "Se": 35.4}}, "ground_state": {"method": "r²SCAN+rVV10", "program": "our DFT code", "energy_above_hull_meV_per_atom": 34, "magnetic_order": "ferromagnetic"}, "notes_on_the_results": {"notes": ["The remaining notes are on the crystal's structure and ground state.", "The Mn ions lie on a symmetry axis and, by a rough count from the net moment, may have their d level partly filled. Uniform strains that split it led to no clearly lower state, but no run started from a Jahn–Teller distortion that alternates from ion to ion. So r²SCAN+rVV10 could have missed a gap that needs such a distortion, or an order of the orbitals or charges.", "The ground state's Fermi level lies about 0.3 eV below a gap of about 1.4 eV, with 1 hole between them for every 16 atoms."]}, "run_times": {"this_property": ["Our DFT code, r²SCAN+rVV10 single point with Bader charges (16 atoms, 8×8×8 k-mesh, spin-polarised): 2.3 min on 16 vCPUs (Intel Xeon)."]}}